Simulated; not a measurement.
{"formula": "C8H18N4O5", "space_group": "C2", "property": "band gap", "method": {"name": "HSE06, without phonons or spin–orbit coupling, but for the values that name the coupling", "program": "dft", "known_error": "In our tests on crystals of molecules or rare-gas atoms, HSE06's gap was 2 to 4.6 eV narrower than our G₀W₀'s and 3.8 narrower than one measured band gap, though 0.3 above one edge of absorption."}, "notes": ["Coordinates of k are in the reciprocal axes of the conventional cell."], "structure": {"cell": {"a": 10.275, "b": 4.696, "c": 11.491, "beta": 90.78}, "sites": [["C", "4c", 0.0256, 0, 0.6626], ["C", "4c", 0.0328, 0.1444, 0.7804], ["C", "4c", 0.0995, 0.06, 0.1718], ["C", "4c", 0.1492, 0.8945, 0.6082], ["H", "4c", 0.0264, 0.1487, 0.3957], ["H", "4c", 0.0419, 0.3747, 0.7733], ["H", "4c", 0.0617, 0.4945, 0.0385], ["H", "4c", 0.1318, 0.105, 0.9433], ["H", "4c", 0.1267, 0.7897, 0.5256], ["H", "4c", 0.1447, 0.8231, 0.8622], ["H", "4c", 0.2, 0.7416, 0.6644], ["H", "4c", 0.2148, 0.0725, 0.5919], ["H", "4c", 0.2286, 0.1216, 0.8254], ["O", "2a", 0, 0.6238, 0], ["O", "4c", 0.0597, 0.7597, 0.3177], ["O", "4c", 0.1534, 0.1855, 0.0872], ["N", "4c", 0.1401, 0.04, 0.8567], ["N", "4c", 0.1498, 0.8463, 0.23]], "relaxed_in": "r²SCAN+rVV10", "starting_structure": "a measured one from the Crystallography Open Database"}, "values": {"band_gap_eV": 5.2, "gap_type": "indirect", "valence_top_at": "zone-boundary point k = (0.5, 0.5, −0.5)", "conduction_bottom_at": "zone-boundary point k = (0, 0, 0.5)", "least_direct_gap_eV": 5.35, "least_direct_gap_at": "zone-boundary point k = (0, 0, 0.5)", "band_gap_with_spin_orbit_eV": 5.2}, "ground_state": {"method": "r²SCAN+rVV10", "program": "dft", "energy_above_hull_meV_per_atom": 245, "band_gap_eV": 4.05, "magnetic_order": "none"}, "notes_on_the_results": {"notes": ["Spin–orbit coupling doesn't change the gap in r²SCAN on this structure, and so is taken not to change HSE06's."]}, "run_times": {"this_property": ["HSE06 single point with band energies (35 atoms, 24 k-points, bands at 3 k-points): 53 s on 16 vCPUs (Intel Xeon).", "r²SCAN single point (35 atoms, 30 k-points): 14 s on 4 vCPUs (AMD EPYC).", "r²SCAN single point (35 atoms, 160 k-points): 11 s on 16 vCPUs (AMD EPYC).", "r²SCAN single point with band energies, 2 runs (35 atoms, 30 k-points): 7 s (bands at 12 k-points) and 11 s (bands at 61 k-points) on 16 vCPUs (AMD EPYC).", "r²SCAN+SOC single point with band energies (35 atoms, 30 k-points, with a search for the band edges over many further k-points): 48 s on 16 vCPUs (AMD EPYC).", "Together these used 36 vCPU-minutes.", "Of these, the runs added for a study of the band edges with spin–orbit coupling (methods run: r²SCAN, r²SCAN+SOC) used 21 vCPU-minutes.", "A calculation may also rest on runs that weren't added for it."]}}